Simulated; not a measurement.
{"formula": "Sc2HfZrO", "space_group": "P4/mmm", "property": "Bader charges", "method": {"name": "r²SCAN, with Bader's analysis of the density", "program": "our DFT code", "known_error": "In our tests on over 100 crystals, our DFT code's and VASP's mean charges of an element differed by 0.01 e in the median, and by about 0.3 e at most, in perchlorates, where our DFT code's match a calculation with all the electrons."}, "notes": ["A Bader charge is not an oxidation state: in a salt it's usually smaller, and in an alloy it also counts how the atoms share the space.", "Our own script averages the atoms' charges, and gives any maximum of the density on a bond between two like atoms of a non-metal or metalloid to those atoms.", "Electrons between the atoms, as in an electride, count as an atom's unless the density has a maximum there.", "The values leave out spin–orbit coupling."], "caution": "The crystal's structure or ground state is in some doubt; see the notes after the results.", "structure": {"cell": {"a": 4.399, "c": 4.735}, "sites": [["Sc", "2e", 0, 0.5, 0.5], ["Hf", "1a", 0, 0, 0], ["Zr", "1c", 0.5, 0.5, 0], ["O", "1d", 0.5, 0.5, 0.5]], "relaxed_in": "r²SCAN", "starting_structure": "a calculated one from the Alexandria database"}, "values": {"mean_charges_e": {"Sc": 1.23, "Hf": -1.25, "Zr": 0.33, "O": -1.54}, "mean_basin_volumes_Å3": {"Sc": 12.9, "Hf": 32.6, "Zr": 21.6, "O": 11.6}}, "ground_state": {"method": "r²SCAN", "program": "our DFT code", "energy_above_hull_meV_per_atom": 102, "magnetic_order": "antiferromagnetic"}, "notes_on_the_results": {"notes": ["The remaining notes are on the crystal's structure and ground state.", "DFT often gives a metal weak moments that the real one lacks, so this one's may not be real."]}, "run_times": {"this_property": ["Our DFT code, r²SCAN single point with Bader charges (10 atoms, 486 k-points, spin-polarised): 24 s on 16 vCPUs (AMD EPYC)."]}}